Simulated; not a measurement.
{"formula": "Pt0.762Mo0.238S2", "space_group": "P-3m1", "property": "random alloy", "of": {"alloy": "Pt1-xMoxS2", "x": 0.238}, "method": {"name": "r²SCAN+rVV10 on a special quasirandom cell of 63 atoms, at 0 K and without the entropy of mixing; the gap is HSE06's without spin–orbit coupling, from that cell's highest filled level to its lowest empty one", "program": "The DFT code, and icet 4.0 for the arrangement", "known_error": "In our one test on a magnet of a 4d or 5d metal HSE06's gap was about 2 eV wider than the measured one, and in 44 magnetic insulators of 3d metals it missed by 0.7 eV on average."}, "notes": ["The gap is that of one small arrangement, whose outermost levels may lie on a few atoms, so it can differ in a larger cell.", "Without a U, r²SCAN's gap in a compound with moments on an open d shell can be several times too narrow, or missing.", "HSE06 can hold up the moments of an open d shell, and open a false gap in a compound that is really a metal, or make a real gap far too wide.", "Spin–orbit coupling is left out, which may narrow the gap.", "The distances are means over each shared site's 6 nearest atoms.", "The formation energy is relative to bcc Mo, fcc Pt and orthorhombic S₈."], "caution": "Some of these results are doubtful; see the notes after them.", "structure": {"cell": {"a": 3.488, "c": 5.433}, "sites": [[{"Pt": 0.762, "Mo": 0.238}, "1a", 0, 0, 0], ["S", "2d", "1/3", "2/3", 0.2393]], "relaxed_in": "r²SCAN+rVV10", "starting_structure": "one between the relaxed PtS2 and MoS2, both begun in the structure of PtS2, which is a measured one from the Crystallography Open Database"}, "values": {"band_gap_eV": 0.86, "mixing_energy_meV_per_atom": 31.5, "interaction_parameter_eV_per_shared_site": 0.521, "formation_energy_eV_per_atom": -0.473, "net_spin_moment_μB_per_atom": 0.06, "mean_sizes_of_spin_moments_in_atomic_spheres_μB": {"Mo": 0.51}, "density_g_per_cm3": 6.84, "volume_Å3_per_atom": 19.07, "volume_above_vegards_law_percent": 2.8, "mean_nearest_neighbour_distances_Å": {"Pt–S": 2.39, "Mo–S": 2.46}}, "ground_state": {"method": "r²SCAN+rVV10", "program": "dft", "energy_above_hull_meV_per_atom": 101}, "notes_on_the_results": {"notes": ["Those differ slightly, which adds to the error of any difference between the runs, and can by itself fail a check.", "MoS2 keeps this space group, but differs much from PtS2 in its atoms' places or its cell's shape, and the mixing energy and Vegard's law are taken from that form.", "By a learned potential, PtS2 would distort in this structure and gain 15 meV per atom. Its energy and volume leave that out, while the alloy's cell was free to distort, so the mixing energy may be too low, and the departure from Vegard's law may be the distortion's.", "By a learned potential, MoS2 would distort in this structure and gain 77 meV per atom. Its energy and volume leave that out, while the alloy's cell was free to distort, so the mixing energy may be too low, and the departure from Vegard's law may be the distortion's.", "Among measured and predicted phases the hull is of PtS2 (P-3m1) and MoS2 (P6_3/mmc), and lies 70 meV per atom below those end members.", "Neither end member was found to have moments, and the cell was started with parallel spins on Mo. Another cell, which was started without spin, gave a mixing energy of 34.7 meV per atom, at x = 0.238. No other start was tried, so a lower state may exist.", "Two Mo atoms in the cell lie only 2.73 Å apart, against 3.41 for the nearest two of Pt, so its values may be those of bonded pairs.", "The structure is the supercell's average, in PtS2's symmetry, and the atoms lie up to 0.44 Å from its sites. A learned potential took the relaxation's first steps, and DFT finished it."]}, "run_times": {"this_property": ["r²SCAN+rVV10 single point, 3 runs (3 atoms): from 4 s (240 k-points) to 6 s (240 k-points, spin-polarised) on 4 vCPUs (AMD EPYC), summing to 15 s.", "r²SCAN+rVV10 relaxation, 3 runs (3 atoms): from 4 s (240 k-points, 7 steps) to 11 s (864 k-points, 6 steps) on 4 vCPUs (AMD EPYC), summing to 21 s.", "r²SCAN+rVV10 single point with band energies, 3 runs (3 atoms, 450 k-points): from 3 s (bands at 31 k-points) to 6 s (bands at 232 k-points) on 4 vCPUs (AMD EPYC), summing to 14 s.", "r²SCAN+rVV10+SOC single point with band energies (3 atoms, 240 k-points, bands at 12 k-points): 5 s on 4 vCPUs (AMD EPYC).", "The learned potential PET-MAD, first guess at the structure, which DFT may not use (3 atoms): 16 s on 4 vCPUs (AMD EPYC).", "r²SCAN+rVV10 single point, 8 runs: from 5 s (3 atoms, 726 k-points, light settings) to 10 s (6 atoms, 363 k-points, spin-polarised, light settings) on 4 vCPUs (AMD EPYC), summing to 55 s.", "r²SCAN+rVV10 single point, 4 runs: from 8 s (6 atoms, 432 k-points, spin-polarised, light settings) to 6.1 min (63 atoms, 80 k-points, spin-polarised) on 16 vCPUs (AMD EPYC), summing to 8.9 min.", "r²SCAN+rVV10 relaxation, 5 runs (3 atoms): from 4 s (375 k-points, 2 steps) to 14 s (245 k-points, spin-polarised, 11 steps) on 4 vCPUs (AMD EPYC), summing to 46 s.", "r²SCAN+rVV10 relaxation, 3 runs (7 steps): from 12 s (3 atoms, 4,356 k-points) to 6.5 min (63 atoms, 36 k-points, spin-polarised) on 16 vCPUs (AMD EPYC), summing to 9.8 min.", "r²SCAN+rVV10 single point with band energies (3 atoms, 1,029 k-points, bands at 452 k-points): 8 s on 4 vCPUs (AMD EPYC).", "r²SCAN+rVV10 single point with band energies, 2 runs (63 atoms, 80 k-points, spin-polarised): 8.2 min (bands at 55 k-points) and 10 min (bands at 98 k-points) on 16 vCPUs (AMD EPYC).", "The learned potential PET-OMat, relaxations of the shaken end members, with the choice of their supercell (63 atoms): 4.2 min on 4 vCPUs (AMD EPYC).", "icet and the learned potential PET-OMat, search for a special quasirandom structure, and its relaxation to start DFT from (63 atoms): 2.3 min on 4 vCPUs (AMD EPYC).", "r²SCAN+rVV10 relaxation, unconverged, 2 runs (63 atoms, 36 k-points): 4.8 min (7 steps) and 8.8 min (spin-polarised, 6 steps) on 16 vCPUs (AMD EPYC).", "HSE06 single point with band energies, 2 runs (63 atoms, 4 k-points, spin-polarised): 45 min (bands at 3 k-points) and 65 min (bands at 7 k-points) on 32 vCPUs (AMD EPYC).", "PBEsol+U single point, 8 runs (63 atoms, 4 k-points, spin-polarised): 14 to 29 s each on 16 vCPUs (AMD EPYC), summing to 3.1 min.", "PBEsol+U search for the lowest filling of the orbitals (63 atoms, 4 k-points, spin-polarised, light settings): 5.0 min on 16 vCPUs (AMD EPYC).", "HSE06 single point with band energies (63 atoms, 4 k-points, bands at 3 k-points, spin-polarised): 3.9 min on 32 vCPUs (AMD EPYC).", "Together these used 77 vCPU-hours.", "Of these, the runs added for a random alloy's supercell (methods run: r²SCAN+rVV10, a learned potential, HSE06, PBEsol+U) used 77 vCPU-hours.", "A calculation may also rest on runs that weren't added for it.", "Its runs, timed or not, include those on its pure end members."]}}